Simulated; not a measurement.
{"material": "amorphous SiO₂/largely crystalline HfO₂ with an oxide layer of 75% Ga and 25% Nb", "family": "dipole layers between amorphous silica and largely crystalline hafnia", "design": {"dopant": "Nb", "codopant": "Ga", "share": 75}, "added_cations_1e14_per_cm2": {"Ga": 5.44, "Nb": 1.81}, "method": "Learned potentials made this structure. NEP89 quenched the two films, and PET-MAD relaxed them, and then, with every mass set to 25 u, melted the middle of the stack at 5000 K, held it at 3200 K for 4.5 ps, cooled it to 1400 K in 9 ps and then to 100 K, and relaxed it. r²SCAN at 500 eV (PAW, Γ point, dipole correction) then relaxed it for up to 12 steps, towards 0.12 eV/Å. Atoms tagged 0 stayed where the potentials put them, and those tagged 2 moved as one body. The undoped stacks' and crystalline oxides' values were calculated beforehand in the DFT code, with the same PAW files. A threshold shift is the vacuum step of a blank, which is the same stack with a layer of HfO₂, less this stack's.", "check_against_measurements": "This method missed its check: for six elements, differences between mean shifts were 0.32 V off, where 0.25 was allowed and predicting no change gives 0.44. That supports a large change's direction, and not its size. The other quantities are unchecked. No measured shift was compared for Ga. No measured shift was compared for Nb.", "limits": "There is no silicon channel, gate metal or fixed charge, and the layer was put at the interface by hand. The potentials have no explicit long-range electrostatics. PET-MAD's energies favour large dipoles more than r²SCAN's do, so it probably exaggerates differences between layers. The slab's free faces can set its gap. The melt's height is fixed by an assumed volume for each oxide, which the added thickness mostly repeats.", "note": "This is one small glass. Its step scatters from glass to glass by 0.6 to 1.2 V, depending on the layer, so only the mean of many is a prediction. A state's shares are as the DFT code divides it among the atoms, and another division would give other shares.", "zero_of_the_shifts": "The blank only adds HfO₂ to HfO₂, which should shift nothing, yet its vacuum step lies 0.26 ± 0.05 V from that of the stack with no layer, for an unknown cause. So the zero of these shifts is unsure by about that much, and those from the blank were mostly more negative than the measured ones.", "threshold_shift_of_all_cells_V": {"mean": 0.107, "standard_error": 0.062, "cells": 126, "mean_from_the_stack_with_no_layer": 0.369}, "r2SCAN": {"vacuum_step_hafnia_less_silica_eV": -1.97, "slab_gap_eV": 3.32, "highest_filled_state_shares": {"O": 0.94, "Si": 0.0, "Hf": 0.04, "Ga": 0.02, "Nb": 0.0}, "lowest_empty_state_shares": {"O": 0.34, "Si": 0.0, "Hf": 0.07, "Ga": 0.0, "Nb": 0.59}, "threshold_shift_V": 0.548, "largest_force_left_eV_per_angstrom": 0.346, "dopants": {"Ga": {"effective_coordination_number": 3.77, "oxygen_bond_angstrom": 1.84, "share_of_its_oxygens_on_Si": 0.43, "share_of_its_oxygens_on_Hf": 0.57}, "Nb": {"effective_coordination_number": 5.11, "oxygen_bond_angstrom": 1.934, "share_of_its_oxygens_on_Si": 0.2, "share_of_its_oxygens_on_Hf": 0.7}}, "Si_O_Si_bridges": 42, "oxygens_on_one_Si": 12, "O_O_bonds": 0}, "structure_from_the_learned_potentials": {"cell_angstrom": [10.5, 10.5, 29.0], "elements": "O O Si O O O O O O Si Si O Si Si Si O O O Si O O O Si O O O Si Si O O Si O O O Si O Si O O Si O O O O O Si O Si O Si Si O O Si Si Si O O O O O Si O O O O Si Si O O O O Hf Hf O Hf O O Hf O Hf O O Hf Hf O Hf O Hf O O O O O O Hf O O O O O Hf O Hf O O Hf Hf O O Hf O O O O O O O O O Hf O O O O Hf O O Hf Hf Hf O O Hf O Hf Hf O O O O O Hf O Ga O O O O Nb O Ga O O O O Ga O O O Nb O O Ga Ga Ga", "tags": "1000010001111101010001000001111010010001110111011001110010010001001010101112121211112221212222111111221111212121222121221211221211112222222211221111111111111111111111", "positions_angstrom": [[5.308, 4.333, 10.268], [2.27, 1.735, 8.481], [4.449, 5.534, 6.283], [8.019, 7.15, 5.291], [8.524, 3.012, 6.515], [10.066, 5.373, 10.419], [5.318, 6.712, 5.542], [0.569, 9.319, 8.731], [6.514, 10.289, 7.781], [3.046, 0.785, 9.628], [0.314, 8.144, 12.019], [5.72, 8.874, 9.782], [9.815, 2.301, 12.949], [1.741, 0.462, 12.399], [6.81, 8.898, 8.598], [8.051, 5.375, 17.9], [5.598, 1.404, 5.918], [8.331, 9.019, 9.209], [6.651, 0.181, 6.183], [6.735, 7.722, 7.488], [9.37, 0.597, 7.934], [3.072, 0.457, 13.301], [8.494, 4.187, 7.628], [1.124, 5.967, 8.406], [9.398, 8.479, 6.981], [2.342, 7.92, 7.26], [1.857, 1.486, 6.893], [9.323, 3.966, 10.308], [4.569, 0.777, 10.324], [3.428, 6.961, 12.701], [6.128, 5.164, 14.291], [7.057, 4.287, 8.328], [9.264, 8.515, 12.184], [2.818, 5.676, 6.189], [5.484, 4.293, 8.673], [0.807, 6.908, 12.961], [4.62, 2.615, 6.416], [8.17, 0.663, 5.746], [8.886, 5.684, 7.212], [5.564, 10.083, 10.862], [1.166, 9.47, 12.368], [6.233, 6.544, 11.333], [1.88, 10.378, 6.661], [4.902, 9.322, 12.244], [9.855, 2.908, 11.426], [0.933, 6.105, 10.032], [4.791, 5.529, 7.878], [2.149, 6.031, 12.612], [7.01, 0.007, 11.376], [1.972, 9.331, 7.894], [1.638, 6.504, 6.94], [7.824, 4.321, 10.803], [0.698, 1.475, 13.089], [6.42, 4.942, 11.322], [9.27, 1.555, 6.611], [6.573, 7.714, 5.869], [0.721, 7.636, 10.519], [0.367, 1.914, 6.334], [4.869, 4.063, 5.683], [5.27, 0.187, 17.758], [4.868, 2.918, 8.017], [9.285, 6.987, 6.329], [3.149, 9.836, 8.886], [6.204, 4.39, 12.848], [9.59, 3.572, 8.656], [6.321, 9.27, 5.396], [4.495, 10.291, 13.625], [9.541, 9.507, 8.238], [2.057, 0.944, 10.89], [3.066, 2.214, 6.096], [2.043, 5.463, 11.059], [0.346, 6.641, 5.938], [3.343, 1.68, 17.884], [8.428, 4.271, 19.588], [10.012, 0.399, 20.069], [3.143, 0.701, 22.172], [6.592, 0.431, 19.991], [8.393, 9.793, 21.694], [4.909, 9.595, 19.576], [6.642, 7.388, 23.707], [8.735, 3.688, 15.98], [8.669, 2.665, 18.033], [2.972, 3.246, 19.34], [6.829, 1.581, 18.218], [10.143, 5.949, 22.183], [3.139, 4.575, 23.657], [8.396, 3.284, 23.28], [7.778, 9.751, 14.456], [4.894, 8.536, 23.278], [6.567, 8.348, 19.704], [1.394, 7.065, 21.891], [4.892, 1.819, 21.887], [4.893, 7.067, 21.889], [3.141, 9.825, 23.64], [9.74, 7.43, 16.027], [8.509, 9.324, 19.622], [4.494, 9.172, 14.763], [1.794, 8.594, 17.759], [1.195, 0.822, 18.159], [8.512, 7.83, 18.195], [10.141, 7.387, 23.706], [3.143, 5.948, 22.184], [3.306, 0.464, 19.783], [1.384, 4.465, 19.667], [5.086, 2.734, 17.99], [3.091, 0.274, 16.459], [6.642, 5.951, 22.181], [4.963, 4.208, 19.53], [10.147, 2.134, 23.7], [4.82, 4.472, 15.048], [8.393, 8.539, 23.278], [4.845, 5.728, 18.186], [8.398, 4.543, 21.701], [1.397, 1.819, 21.881], [1.388, 9.79, 21.693], [10.39, 3.152, 19.712], [6.645, 9.831, 23.65], [3.204, 5.699, 20.057], [4.898, 9.792, 21.694], [10.148, 4.577, 23.658], [1.399, 9.582, 19.555], [3.143, 2.131, 23.707], [6.661, 5.62, 20.042], [6.75, 3.087, 19.712], [4.888, 4.541, 21.701], [4.892, 3.284, 23.282], [10.31, 10.15, 15.94], [6.643, 4.578, 23.652], [8.654, 9.05, 16.22], [6.605, 6.97, 18.221], [9.977, 6.418, 17.673], [2.206, 4.865, 13.79], [8.392, 7.068, 21.889], [10.145, 0.7, 22.174], [6.643, 2.137, 23.703], [1.393, 8.534, 23.278], [6.643, 0.702, 22.175], [3.145, 7.385, 23.709], [10.142, 9.829, 23.649], [8.394, 1.818, 21.887], [10.003, 5.632, 19.976], [4.583, 8.212, 17.925], [1.396, 3.283, 23.279], [1.393, 4.539, 21.698], [7.215, 1.066, 14.482], [8.554, 1.243, 13.091], [7.412, 1.969, 16.031], [9.593, 3.239, 14.245], [5.544, 0.981, 13.821], [3.131, 6.943, 18.438], [2.994, 6.254, 16.432], [5.06, 9.282, 16.445], [1.419, 6.046, 18.366], [3.112, 8.32, 19.887], [10.27, 4.637, 16.81], [6.67, 8.331, 16.608], [1.45, 10.04, 16.561], [10.337, 8.439, 19.721], [2.667, 3.196, 16.552], [8.301, 10.452, 17.938], [3.039, 4.678, 15.501], [7.388, 4.865, 15.241], [5.92, 6.74, 14.125], [10.111, 1.634, 18.698], [5.162, 7.341, 12.586], [8.24, 9.908, 12.583]]}, "structure_after_r2SCAN": {"cell_angstrom": [10.5, 10.5, 29.0], "elements": "O O Si O O O O O O Si Si O Si Si Si O O O Si O O O Si O O O Si Si O O Si O O O Si O Si O O Si O O O O O Si O Si O Si Si O O Si Si Si O O O O O Si O O O O Si Si O O O O Hf Hf O Hf O O Hf O Hf O O Hf Hf O Hf O Hf O O O O O O Hf O O O O O Hf O Hf O O Hf Hf O O Hf O O O O O O O O O Hf O O O O Hf O O Hf Hf Hf O O Hf O Hf Hf O O O O O Hf O Ga O O O O Nb O Ga O O O O Ga O O O Nb O O Ga Ga Ga", "tags": "1000010001111101010001000001111010010001110111011001110010010001001010101112121211112221212222111111221111212121222121221211221211112222222211221111111111111111111111", "positions_angstrom": [[5.319, 4.34, 10.264], [2.27, 1.735, 8.481], [4.449, 5.534, 6.283], [8.019, 7.15, 5.291], [8.524, 3.012, 6.515], [9.938, 5.536, 10.322], [5.318, 6.712, 5.542], [0.569, 9.319, 8.731], [6.514, 10.289, 7.781], [3.058, 0.792, 9.598], [0.435, 8.195, 11.976], [5.713, 8.865, 9.774], [9.97, 2.422, 12.778], [1.822, 0.491, 12.356], [6.81, 8.898, 8.598], [8.471, 5.413, 17.475], [5.598, 1.404, 5.918], [8.33, 9.017, 9.209], [6.651, 0.181, 6.183], [6.735, 7.722, 7.488], [9.37, 0.597, 7.934], [3.188, 0.562, 13.187], [8.494, 4.187, 7.628], [1.124, 5.967, 8.406], [9.398, 8.479, 6.981], [2.342, 7.92, 7.26], [1.857, 1.486, 6.893], [9.355, 4.04, 10.26], [4.578, 0.804, 10.28], [3.433, 6.973, 12.4], [6.128, 5.2, 14.211], [7.057, 4.287, 8.328], [9.396, 8.657, 12.051], [2.818, 5.676, 6.189], [5.484, 4.293, 8.673], [0.847, 6.925, 12.918], [4.62, 2.615, 6.416], [8.17, 0.663, 5.746], [8.886, 5.684, 7.212], [5.59, 10.126, 10.796], [1.329, 9.472, 12.398], [6.348, 6.533, 11.277], [1.88, 10.378, 6.661], [4.988, 9.367, 12.194], [10.106, 3.037, 11.284], [0.907, 6.117, 10.011], [4.791, 5.529, 7.878], [2.164, 6.029, 12.515], [7.046, 0.106, 11.222], [1.972, 9.331, 7.894], [1.638, 6.504, 6.94], [7.853, 4.224, 10.83], [0.776, 1.508, 13.029], [6.463, 4.92, 11.29], [9.27, 1.555, 6.611], [6.573, 7.714, 5.869], [0.877, 7.664, 10.498], [0.367, 1.914, 6.334], [4.869, 4.063, 5.683], [5.732, 0.194, 17.289], [4.868, 2.918, 8.017], [9.285, 6.987, 6.329], [3.149, 9.836, 8.886], [6.183, 4.382, 12.803], [9.59, 3.572, 8.656], [6.321, 9.27, 5.396], [4.589, 10.388, 13.536], [9.541, 9.507, 8.238], [2.048, 0.938, 10.834], [3.066, 2.214, 6.096], [1.929, 5.341, 11.032], [0.346, 6.641, 5.938], [3.645, 1.875, 17.631], [8.885, 4.327, 19.171], [10.396, 0.463, 19.627], [3.568, 0.77, 21.713], [7.015, 0.507, 19.55], [8.818, 9.862, 21.234], [5.36, 9.675, 19.124], [7.067, 7.457, 23.247], [8.972, 3.952, 15.753], [9.082, 2.745, 17.632], [3.491, 3.281, 19.287], [7.182, 1.679, 17.783], [10.568, 6.018, 21.724], [3.564, 4.644, 23.198], [8.821, 3.353, 22.82], [8.004, 9.962, 14.242], [5.319, 8.605, 22.818], [6.988, 8.426, 19.301], [1.819, 7.134, 21.432], [5.316, 1.889, 21.427], [5.318, 7.136, 21.429], [3.566, 9.894, 23.181], [10.242, 7.621, 15.707], [8.911, 9.402, 19.178], [4.504, 9.3, 14.708], [2.438, 8.918, 17.283], [1.593, 0.94, 17.816], [8.872, 7.878, 17.826], [10.566, 7.456, 23.247], [3.568, 6.017, 21.724], [3.728, 0.532, 19.351], [1.88, 4.51, 19.122], [5.426, 2.801, 17.616], [3.316, 0.946, 15.95], [7.067, 6.02, 21.721], [5.374, 4.27, 19.135], [10.572, 2.204, 23.24], [4.867, 4.447, 15.009], [8.818, 8.608, 22.819], [5.215, 5.778, 17.748], [8.823, 4.612, 21.241], [1.822, 1.888, 21.422], [1.813, 9.86, 21.234], [10.834, 3.243, 19.278], [7.07, 9.9, 23.19], [3.628, 5.785, 19.606], [5.323, 9.861, 21.235], [10.573, 4.646, 23.198], [1.843, 9.706, 19.079], [3.568, 2.2, 23.247], [7.086, 5.704, 19.597], [7.172, 3.175, 19.271], [5.314, 4.61, 21.241], [5.317, 3.353, 22.822], [10.741, 10.328, 15.552], [7.068, 4.647, 23.192], [9.112, 9.203, 15.842], [7.012, 7.0, 17.83], [10.41, 6.586, 17.346], [2.302, 4.912, 13.726], [8.816, 7.137, 21.43], [10.57, 0.769, 21.714], [7.068, 2.207, 23.243], [1.818, 8.604, 22.818], [7.068, 0.771, 21.715], [3.57, 7.454, 23.25], [10.567, 9.898, 23.189], [8.819, 1.888, 21.427], [10.434, 5.708, 19.526], [5.121, 8.234, 17.546], [1.821, 3.353, 22.82], [1.818, 4.609, 21.239], [7.388, 1.269, 14.217], [8.65, 1.429, 12.791], [7.653, 2.19, 15.73], [9.735, 3.421, 14.009], [5.683, 1.031, 13.706], [3.595, 7.064, 18.044], [3.32, 6.517, 16.035], [5.656, 9.233, 16.029], [1.84, 6.27, 18.003], [3.543, 8.408, 19.465], [10.674, 4.836, 16.381], [7.176, 8.255, 16.129], [1.929, 10.312, 16.099], [10.791, 8.522, 19.066], [2.721, 3.695, 16.919], [8.687, 10.53, 17.502], [3.116, 4.842, 15.437], [7.468, 5.015, 15.066], [5.789, 6.752, 14.022], [10.504, 1.725, 18.281], [5.17, 7.351, 12.419], [8.344, 10.05, 12.355]]}, "run_times": ["melt and quench of 2 cells with the learned potential PET-MAD, 64 runs (166 atoms): 2,062 to 4,913 s each on 4 vCPUs (AMD EPYC, Intel Xeon).", "r²SCAN relaxation, 128 runs (166 atoms): 105 to 1,262 s each on 16 vCPUs (AMD EPYC, Intel Xeon).", "HSE06 single point, 4 runs (166 atoms): 441 to 734 s each on 16 vCPUs (AMD EPYC)."]}